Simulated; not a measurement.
{"formula": "NaCa2PuF8", "space_group": "I4/mmm", "property": "Bader charges", "method": {"name": "r²SCAN+U (U = 1 eV on Pu), with Bader's analysis of the density", "program": "our DFT code", "known_error": "In our tests on over 100 crystals, our DFT code's and VASP's mean charges of an element differed by 0.01 e in the median, and by about 0.3 e at most, in perchlorates, where our DFT code's match a calculation with all the electrons."}, "notes": ["A Bader charge is not an oxidation state: in a salt it's usually smaller, and in an alloy it also counts how the atoms share the space.", "Our own script averages the atoms' charges, and gives any maximum of the density on a bond between two like atoms of a non-metal or metalloid to those atoms.", "The values leave out spin–orbit coupling.", "The remaining notes are on the crystal's structure and ground state.", "With spin–orbit coupling a gap in r²SCAN+U is usually too narrow, so it needn't be nearer the real one than the gap without.", "r²SCAN+U can choose the wrong magnetic order, or give one to a crystal that really has none."], "caution": "The crystal's structure or ground state is in some doubt; see the notes after the results.", "values": {"mean_charges_e": {"Na": 0.91, "Ca": 1.7, "Pu": 2.33, "F": -0.83}, "mean_basin_volumes_Å3": {"Na": 8.2, "Ca": 11.4, "Pu": 17.7, "F": 14.7}}, "structure": {"cell": {"a": 5.495, "c": 11.047}, "sites": [["Na", "2a", 0, 0, 0], ["Ca", "4d", 0, 0.5, 0.25], ["Pu", "2b", 0, 0, 0.5], ["F", "16m", 0.2463, 0.2463, 0.3721]], "relaxed_in": "r²SCAN+U (U = 1 eV on Pu)", "starting_structure": "a calculated one, made by putting other elements into a structure from the Materials Project or the Crystallography Open Database and relaxing it with the learned potential PET-OMat"}, "ground_state": {"method": "r²SCAN+U", "program": "our DFT code", "energy_above_hull_meV_per_atom": 6, "magnetic_order": "ferromagnetic", "kind_of_order_is_decided_in_this_method": false}, "notes_on_the_results": {"notes": ["The remaining notes are on the crystal's structure and ground state.", "The ground state's moments on plutonium are the spins alone, without the orbital moments that spin–orbit coupling brings. The real moments on plutonium, and their order, may be quite different, or they may vanish.", "The magnetic order is undecided, since the lowest states are too close to rank with confidence.", "An order of the f orbitals strains the crystal by up to 0.6% and shifts atoms by up to 0.02 Å, which is averaged out in the structure that is given."]}, "run_times": {"this_property": ["Our DFT code, r²SCAN+U single point with Bader charges (12 atoms, 256 k-points, spin-polarised): 38 s on 16 vCPUs (Intel Xeon)."]}}